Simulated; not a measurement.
{"formula": "KMn5S8", "space_group": "P-1", "property": "band gap", "method": {"name": "HSE06, without phonons or spin–orbit coupling", "program": "dft", "known_error": "In our tests on 44 magnetic insulators of 3d metals, HSE06 missed the measured gap, mostly an edge of absorption, by 0.7 eV on average, and was usually too wide."}, "notes": ["Whether the gap is direct is judged in the zone of the magnetic cell, which is twice as large as the crystal's primitive cell and folds its bands.", "HSE06 can hold up moments and open a false gap in a compound that is really a metal, as many with one d electron or a mixed valence are.", "The remaining notes are on the crystal's structure and ground state.", "r²SCAN can choose the wrong magnetic order, or give one to a crystal that really has none."], "caution": "The crystal's structure or ground state is in some doubt; see the notes after the results.", "structure": {"cell": {"a": 3.706, "b": 8.628, "c": 8.936, "alpha": 105.09, "beta": 95.88, "gamma": 90.96}, "sites": [["K", "1a", 0, 0, 0], ["Mn", "1e", 0.5, 0.5, 0], ["Mn", "2i", 0.0692, 0.4594, 0.3036], ["Mn", "2i", 0.2308, 0.8365, 0.418], ["S", "2i", 0.0956, 0.6528, 0.1617], ["S", "2i", 0.1989, 0.3393, 0.5108], ["S", "2i", 0.3335, 0.0161, 0.6616], ["S", "2i", 0.4908, 0.681, 0.8435]], "relaxed_in": "r²SCAN", "starting_structure": "a calculated one from the Alexandria database"}, "values": {"band_gap_eV": 0.97, "gap_type": "indirect", "least_direct_gap_eV": 1.11}, "ground_state": {"method": "r²SCAN", "program": "dft", "energy_above_hull_meV_per_atom": 15, "band_gap_eV": 0.35, "magnetic_order": "antiferromagnetic"}, "notes_on_the_results": {"notes": ["The remaining notes are on the crystal's structure and ground state.", "The crystal's relaxation began in space group C2/m with 14 atoms in the primitive cell, and didn't keep that symmetry.", "Against the structure on which the magnetic orders were first compared, the lowest one's relaxation strains the crystal by up to 6.7% and shifts atoms by up to 0.31 Å."]}, "run_times": {"this_property": ["HSE06 single point with band energies, 2 runs (28 atoms, 18 k-points, bands at 9 k-points, spin-polarised): 41 to 64 s each on 32 vCPUs.", "PBEsol+U single point, 2 runs (28 atoms, 8 k-points, spin-polarised): 7 to 8 s each on 4 vCPUs (AMD EPYC).", "PBEsol+U search for the lowest filling of the orbitals (28 atoms, 8 k-points, spin-polarised, light settings): 25 s on 4 vCPUs (AMD EPYC).", "Together these used 59 vCPU-minutes."]}}